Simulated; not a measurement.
{"formula": "Li2AgInCl6", "space_group": "R3", "property": "spin–orbit splittings at the band edges", "method": {"name": "r²SCAN with spin–orbit coupling", "program": "dft", "known_error": "In our tests on 11 semiconductors with no atom heavier than tellurium, r²SCAN's split-off energies were typically 5% under the measured ones (in Carrier and Wei, arXiv:cond-mat/0403409), while its gaps are usually too narrow, and its spin splittings have had only one test against measurement (Sakano et al., arXiv:1205.3005)."}, "notes": ["The bands, and so the gap, were made self-consistent with spin–orbit coupling, with no atom moved.", "Coordinates of k are in the reciprocal axes of the conventional cell.", "The remaining notes are on the crystal's structure and ground state.", "r²SCAN puts Cu's and Ag's filled d levels too high, so such a compound's gap is typically 1 to 2 eV too narrow, and can close."], "values": {"r²SCAN_gap_without_the_coupling_eV": 2.75, "r²SCAN_gap_with_the_coupling_eV": 2.72, "valence_top_at": "near k = (0, 0, 0.38)", "conduction_bottom_at": "Γ", "valence_spin_splitting_meV": 27, "conduction_spin_splitting_meV": 0, "conduction_spin_splitting_coefficient_α_eV_Å": "under 0.05"}, "structure": {"cell": {"a": 6.497, "c": 17.873}, "sites": [["Li", "3a", 0, 0, 0], ["Li", "3a", 0, 0, 0.4885], ["Ag", "3a", 0, 0, 0.201], ["In", "3a", 0, 0, 0.6829], ["Cl", "9b", 0.0129, 0.3392, 0.7549], ["Cl", "9b", 0.0147, 0.6362, 0.2587]], "relaxed_in": "r²SCAN", "starting_structure": "a calculated one from the Alexandria database"}, "ground_state": {"method": "r²SCAN", "program": "dft", "energy_above_hull_meV_per_atom": 8, "magnetic_order": "none"}, "notes_on_the_results": {"notes": ["Without the coupling, neither edge is a threefold level that lies clear of the other bands, so no split-off energy is given.", "Spins at the valence edge: the band's two branches lie 27 meV apart. The edge lies 0.132 Å⁻¹ from Γ, where time reversal makes them meet, and 29 meV higher than the band there. That is more than the splitting, so the edge has been moved by something else, and no linear coefficient describes it. Close to Γ the band's branches part by 2αk, with α of 0.36 eV Å along [0 0 1] and next to nothing across it, which doesn't count as the edge's.", "Spins at the conduction edge: the band's two branches lie within 1 meV of each other. Near Γ they have no splitting that is linear in k, or one with a coefficient under 0.05 eV Å. The fit gives about 0.008, which is too small to be resolved here."]}, "run_times": {"this_property": ["r²SCAN+SOC single point with band energies (10 atoms, 50 k-points, with a search for the band edges over many further k-points): 22 s on 16 vCPUs (Intel Xeon)."]}}